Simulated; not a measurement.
{"formula": "Ag2Cr3NbS8", "space_group": "P2/m", "property": "relaxed structure and formation energy", "method": {"name": "r²SCAN", "program": "dft", "known_error": "On compounds other than oxides and halides in our tests, it missed measured formation enthalpies by 0.06 eV per atom and volumes by 1.6% on average. Its competing phases and elements may have used any of our builds. Put on one zero, their energies agreed within 0.13 meV per atom in nine of ten, but about one magnetic run in fifty ended in another state."}, "notes": ["A learned potential took the relaxation's first steps, and DFT finished it. No distortion of lower symmetry was looked for, except any that an order of spins or orbitals brings, so the crystal may be unstable against one.", "The hull is built from a list of measured and predicted phases of these elements, in the same method. Most of those were relaxed by a learned potential and then loosely by DFT, which in a few left the potential's cell as it was.", "In our tests the cohesive energies of 22 transition metals missed by 0.4 eV per atom on average, and a compound carries its elements' errors in proportion.", "A label such as Ag1 counts that element's sites, in the structure's order.", "The formation energy is relative to fcc Ag, antiferromagnetic bcc Cr, bcc Nb and orthorhombic S₈.", "Its gap is called direct or indirect in the zone of the magnetic cell, which is twice as large as the crystal's primitive cell and folds its bands.", "r²SCAN can choose the wrong magnetic order, or give one to a crystal that really has none."], "caution": "Some of these results are doubtful; see the notes after them.", "values": {"formation_energy_eV_per_atom": -0.839, "energy_above_hull_meV_per_atom": 38, "cohesive_energy_eV_per_atom": 4.14, "band_gap_eV": 0.46, "gap_is_direct": true, "least_direct_gap_eV": 0.46, "density_g_per_cm3": 4.41, "volume_Å3_per_atom": 19.41, "magnetic_order": "antiferromagnetic", "kind_of_order_is_decided_in_this_method": true, "net_moment_μB_per_formula_unit": 0.0, "dimensions_of_bonding": 3, "is_polar": false, "nearest_neighbours_Å": {"Cr–S": 2.38, "Nb–S": 2.47, "Ag–S": 2.51}, "neighbours": {"Ag1": "6 S (2 at 2.55 and 4 at 2.89 Å, the nearest two 180° apart) [AgS₆ octahedron, uneven bonds, angles 72 to 108°]", "Ag2": "6 S (2 at 2.51 and 4 at 2.93 Å, the nearest two 180° apart) and 2 Nb at 3.28 Å [AgS₆ octahedron, uneven bonds, angles 74 to 106°]", "Cr1 and Cr2": "6 S at 2.38 to 2.43 Å [CrS₆ octahedron, angles 86 to 93°]", "Nb": "6 S (4 at 2.47 and 2 at 2.48 Å) and 2 Ag at 3.28 Å [NbS₆ octahedron]", "S1": "3 Cr (2 at 2.38 and 1 at 2.39 Å) and 1 Ag at 2.55 Å", "S2": "2 Cr at 2.41 Å, 1 Nb at 2.48 Å and 1 Ag at 2.51 Å", "S3": "2 Cr at 2.43 Å, 1 Nb at 2.47 Å and 2 Ag at 2.89 and 2.93 Å"}, "shortest_distances_of_other_pairs_Å": {"Ag–Cr": 3.28, "Cr–Cr": 3.47, "Cr–Nb": 3.47, "Ag–Ag": 3.48}, "lowest_mixture_of_other_formulas": [{"formula": "AgCrS2", "space_group": "R-3m", "share_of_atoms": 0.571, "formation_energy_eV_per_atom": -0.744, "structure_is_by_analogy": true}, {"formula": "NbS3", "space_group": "P2_1/m", "share_of_atoms": 0.182, "formation_energy_eV_per_atom": -0.947, "structure_is_from": "the Materials Project"}, {"formula": "Cr2S3", "space_group": "R-3", "share_of_atoms": 0.162, "formation_energy_eV_per_atom": -1.044, "structure_is_from": "the Materials Project"}, {"formula": "CrNb4S8", "space_group": "P6_3/mmc", "share_of_atoms": 0.084, "formation_energy_eV_per_atom": -1.31, "structure_is_from": "the Materials Project"}], "energy_above_that_mixture_meV_per_atom": 38}, "structure": {"cell": {"a": 6.003, "b": 6.951, "c": 6.559, "beta": 96.86}, "sites": [["Ag", "1a", 0, 0, 0], ["Ag", "1b", 0, 0.5, 0], ["Cr", "1c", 0, 0, 0.5], ["Cr", "2l", 0.5, 0.2507, 0.5], ["Nb", "1f", 0, 0.5, 0.5], ["S", "2m", 0.3091, 0, 0.3019], ["S", "2n", 0.3152, 0.5, 0.2878], ["S", "4o", 0.1974, 0.2456, 0.7144]], "relaxed_in": "r²SCAN", "before_relaxation": {"source": "a calculated one from the Materials Project", "space_group": "P2/m", "cell": {"a": 5.985, "b": 7.007, "c": 6.475, "beta": 91.98}, "sites": [["Ag", "1a", 0, 0, 0], ["Ag", "1b", 0, 0.5, 0], ["Cr", "1c", 0, 0, 0.5], ["Cr", "2l", 0.5, 0.2493, 0.5], ["Nb", "1f", 0, 0.5, 0.5], ["S", "2m", 0.3288, 0, 0.3], ["S", "2n", 0.3368, 0.5, 0.2847], ["S", "4o", 0.1784, 0.2435, 0.7164]]}}, "notes_on_the_results": {"notes": ["Through its 6 S, Ag1 shares faces with 2 Cr, edges with 2 Ag, and corners with 8 Cr and 4 Nb. Through its 6 S, Ag2 shares faces with 2 Nb, edges with 2 Ag, and corners with 12 Cr. Through its 6 S, Cr1 shares faces with 2 Ag, edges with 4 Cr and 2 Nb, and corners with 4 Ag. Through its 6 S, Cr2 shares edges with 4 Cr and 2 Nb, and corners with 8 Ag. Through its 6 S, Nb shares faces with 2 Ag, edges with 6 Cr, and corners with 4 Ag.", "Another structure of this formula, one from the Materials Project in space group C2, lies 27 meV per atom below the crystal. That structure has a formation energy of −0.866 eV per atom and 19.3 Å³ per atom, and is listed with 14 atoms in its primitive cell. On its own mesh of k-points, that structure's gap is 0.2 eV in r²SCAN (a full calculation may find another magnetic order, and a gap that differs by about 1 eV).", "The AgCrS₂ in the mixture lies 14 meV per atom below a measured form, which is in space group R3m (COD 1534298).", "Without a U, the gap in r²SCAN of a compound with moments on an open d shell can be several times too narrow."]}, "run_times": {"relaxation_and_ground_state": ["The learned potential PET-OMat, first guess at the structure, which DFT may not use (14 atoms): 10 s on 4 vCPUs (AMD EPYC).", "r²SCAN single point, 2 runs (14 atoms): 24 s (72 k-points, light settings) and 25 s (36 k-points, spin-polarised) on 4 vCPUs (Intel Xeon).", "r²SCAN single point, 27 runs (spin-polarised): from 5 s (14 atoms, 72 k-points, light settings) to 29 s (28 atoms, 48 k-points, light settings) on 16 vCPUs, summing to 6.2 min.", "r²SCAN relaxation, 2 runs (spin-polarised, 6 steps): 14 s (14 atoms, 72 k-points) and 24 s (28 atoms, 36 k-points) on 16 vCPUs (AMD EPYC).", "r²SCAN single point with band energies, 2 runs (28 atoms, 80 k-points, spin-polarised): 47 s (bands at 22 k-points) and 59 s (bands at 97 k-points) on 16 vCPUs (AMD EPYC).", "Together these used 2.3 vCPU-hours."]}}